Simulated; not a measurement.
{"formula": "AcInF6", "space_group": "Fm-3m", "property": "relaxed structure and formation energy", "method": {"name": "r²SCAN", "program": "dft", "known_error": "On oxides and halides in our tests, it missed measured formation enthalpies by 0.07 eV per atom and volumes by 1% on average."}, "notes": ["A learned potential took the relaxation's first steps, and DFT finished it. No distortion of lower symmetry was looked for, except any that an order of spins or orbitals brings, so the crystal may be unstable against one.", "The values with spin–orbit coupling rest on a further run, with no atom moved. All the others leave it out.", "The hull is built from a list of measured and predicted phases of these elements, in the same method. Most of those were relaxed by a learned potential and then loosely by DFT, which in a few left the potential's cell as it was.", "The formation energy is relative to tetragonal In, fcc Ac and F₂ molecules.", "Our list of phases has no other structure of this formula, so none was compared.", "Actinium has no stable isotope, so this crystal is radioactive.", "The gap of a halide in r²SCAN is typically 25 to 35% too narrow, by our tests.", "With spin–orbit coupling a gap in r²SCAN is usually too narrow, so it needn't be nearer the real one than the gap without."], "values": {"formation_energy_eV_per_atom": -3.581, "energy_above_hull_meV_per_atom": 110, "cohesive_energy_eV_per_atom": 4.98, "band_gap_eV": 6.54, "gap_is_direct": false, "least_direct_gap_eV": 6.78, "density_g_per_cm3": 4.17, "volume_Å3_per_atom": 22.69, "magnetic_order": "none", "formation_energy_with_spin_orbit_eV_per_atom": -3.578, "band_gap_with_spin_orbit_eV": 6.32, "least_direct_gap_with_spin_orbit_eV": 6.78, "dimensions_of_bonding": 3, "is_polar": false, "nearest_neighbours_Å": {"In–F": 2.08, "Ac–F": 2.42}, "neighbours": {"In": "6 F at 2.08 Å [InF₆ octahedron]", "Ac": "6 F at 2.42 Å [AcF₆ octahedron]", "F": "1 In at 2.08 Å and 1 Ac at 2.42 Å"}, "lowest_mixture_of_other_formulas": [{"formula": "AcF3", "space_group": "P6_3cm", "share_of_atoms": 0.5, "formation_energy_eV_per_atom": -4.577, "structure_is_by_analogy": true}, {"formula": "InF3", "space_group": "R-3c", "share_of_atoms": 0.5, "formation_energy_eV_per_atom": -2.804, "structure_is_from": "the Materials Project"}], "energy_above_that_mixture_meV_per_atom": 110}, "structure": {"cell": {"a": 8.988}, "sites": [["In", "4a", 0, 0, 0], ["Ac", "4b", 0.5, 0.5, 0.5], ["F", "24e", 0.2311, 0, 0]], "relaxed_in": "r²SCAN", "before_relaxation": {"source": "a calculated one from the Open Quantum Materials Database", "space_group": "Fm-3m", "cell": {"a": 8.833}, "sites": [["In", "4a", 0, 0, 0], ["Ac", "4b", 0.5, 0.5, 0.5], ["F", "24e", 0.233, 0, 0]]}}, "notes_on_the_results": {"notes": ["Through its 6 F, In shares corners with 6 Ac. Through its 6 F, Ac shares corners with 6 In.", "No moments survive from a start with parallel spins.", "The band gap is indirect, from L to Γ. The least direct gap lies at Γ."]}, "run_times": {"relaxation_and_ground_state": ["The learned potential PET-MAD, first guess at the structure, which DFT may not use (8 atoms): 9 s on 4 vCPUs (AMD EPYC).", "r²SCAN single point, 3 runs (8 atoms): from 4 s (3×3×3 k-mesh) to 12 s (4×4×4 k-mesh, spin-polarised) on 4 vCPUs (Intel Xeon), summing to 23 s.", "r²SCAN relaxation (8 atoms, 4×4×4 k-mesh, 4 steps): 28 s on 4 vCPUs (Intel Xeon).", "r²SCAN single point with band energies, 3 runs (8 atoms, 4×4×4 k-mesh): from 5 s (bands at 11 k-points) to 19 s (bands at 32 k-points) on 4 vCPUs (Intel Xeon), summing to 36 s.", "r²SCAN+SOC single point with band energies (8 atoms, 3×3×3 k-mesh, bands at 8 k-points): 26 s on 4 vCPUs (Intel Xeon).", "r²SCAN+SOC single point with band energies (8 atoms, 3×3×3 k-mesh, with a search for the band edges over many further k-points): 31 s on 16 vCPUs (Intel Xeon).", "Together these used 16 vCPU-minutes."]}}